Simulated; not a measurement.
{"formula": "RhSbP", "space_group": "P2_1/c", "property": "point defect", "of": {"defect": "Sb vacancy"}, "method": {"name": "HSE06 supercell at one k-point, with the atoms held where r²SCAN left them after a search in PBEsol, and corrected for its size", "program": "VASP 6.6.1, with our DFT code for the band gap and the permittivities, and pydefect 0.10.1 for the correction"}, "notes": ["Charges from +3 to −3 were calculated, in a supercell of 72 atoms whose images lie 11.5 Å apart. There, at one mean-value k-point, away from Γ, VASP relaxed 24 defect structures with PBEsol, and then, with r²SCAN, the best at each charge that the defect held. A relaxation stops, often at its first step in the second functional, once it is predicted to gain under 4 meV more in the first or 8 meV in the second, and that gain is counted. One that runs out of steps may have up to 50 meV left. The size correction (after Kumagai and Oba) uses a static permittivity of 30 to 32 by axis."], "caution": "Some of these results are doubtful; see the notes after them.", "structure": {"cell": {"a": 6.239, "b": 6.199, "c": 6.256, "beta": 113.52}, "sites": [["Rh", "4e", 0.2058, 0.0158, 0.2032], ["Sb", "4e", 0.3421, 0.6237, 0.1402], ["P", "4e", 0.1488, 0.1364, 0.8273]], "relaxed_in": "r²SCAN", "starting_structure": "a calculated one from the Alexandria database"}, "values": {"host_band_gap_eV": 0.73, "stable_charges": null, "transition_levels": [{"charges": "0/-1", "above_valence_band_eV": 0.46, "below_conduction_band_eV": 0.27}]}, "ground_state": {"method": "r²SCAN", "program": "our DFT code", "energy_above_hull_meV_per_atom": 0, "magnetic_order": "none"}, "notes_on_the_results": {"notes": ["VASP then ran HSE06 on three of the defect's structures and on the perfect cell, with the atoms held. Those are the states that were stable in r²SCAN or might become so, and the hybrid hasn't tested any other charge. The valence-band top is the perfect cell's highest level, moved by r²SCAN's step from its k-point to the true top, and the gap of 0.7 eV is HSE06's by our DFT code. These values leave out spin–orbit coupling, which narrows the ground state's gap by 0.04 eV.", "A carrier is widely spread in the hybrid. In so small a cell its exchange with itself and the size correction then make its level too deep, so that isn't settled.", "A charge of +3 isn't counted, since its last carriers are probably the band's own, which only so small a cell holds near the defect.", "As the Fermi level rises through the gap, the defect's charge seems to go from +3 to 0, then −1. (+3/0) isn't settled, and came out 0.11 eV above the valence-band top and 0.62 eV below the conduction-band bottom. It takes more than one electron at once, and there the charge +2 lies at most 0.22 eV higher (as 0 with free holes) and +1 lies at most 0.11 eV higher (which is what a free hole adds to the charge of 0), so the size of any negative U isn't known. (0/−1) lies 0.46 eV above the valence-band top and 0.27 eV below the conduction-band bottom.", "Counting from the valence-band top, the study from r²SCAN's energies, in the same gap, has (0/−1) at 0.54 eV.", "At a charge of 0, with one unpaired electron and 48% of the atoms' spin on two Rh, its nearest P (at first 2.56 Å away) moves about 0.3 Å outwards, and its 3 nearest Rh (at first 2.66 Å away) move about 0.1 Å outwards. At a charge of −1, its nearest P (at first 2.56 Å away) moves about 0.25 Å outwards, and its 3 nearest Rh (at first 2.66 Å away) move about 0.1 Å outwards. At a charge of +3, its nearest P (at first 2.56 Å away) moves about 0.3 Å outwards, and its 3 nearest Rh (at first 2.66 Å away) move about 0.1 Å outwards.", "At a charge of +3 a carrier has a wide orbital, which in so small a cell gains up to 0.10 eV too much by exchange with itself, so it may be bound that much less.", "That near the valence-band top, and at so high a charge, (+3/0) may not lie in the gap at all, given the error of the correction for the cell's size.", "In r²SCAN another spin lay about as low at a charge of −1. The hybrid wasn't run with that spin, so such a charge may be more stable than it seems here.", "The remaining notes are on the crystal's structure and ground state.", "Without spin–orbit coupling, a narrow gap in r²SCAN of a compound of Sb, Te, Hg or Tl can be too wide as well as too narrow."], "on_the_method": {"known_error": "This sort of defect wasn't checked systematically, but donors' levels deeper than 0.1 eV were 0.3 eV from measured ones on average, and anion vacancies' 0.5 eV."}}, "run_times": {"this_property": ["Our DFT code, r²SCAN single point (12 atoms, 48 k-points): 12 s on 4 vCPUs (AMD EPYC).", "Our DFT code, HSE06 single point with band energies (12 atoms, 72 k-points, bands at 8 k-points): 3.5 min on 16 vCPUs (AMD EPYC).", "Our DFT code, r²SCAN single point with band energies (12 atoms, 96 k-points, bands at 4 k-points): 10 s on 4 vCPUs (AMD EPYC).", "Our DFT code, r²SCAN DFPT Γ-point phonons, permittivity and Born charges with their ground state (12 atoms, 180 k-points, 900-point k-mesh for the density and further k-points of its own for the field's response): 3.4 min on 16 vCPUs (AMD EPYC).", "pydefect, finite-size charge corrections, 33 runs: 2 to 3 s each on 4 vCPUs (AMD EPYC), summing to 78 s.", "Its runs, timed or not, include those on the perfect crystal, and the semilocal search for the defect's structures."]}}